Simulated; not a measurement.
{"formula": "MgCdO2", "space_group": "R-3m", "property": "doping limits", "method": {"name": "r²SCAN supercells of the charged native defects, at one k-point, corrected for their size, and set against HSE06's band edges", "program": "VASP 6.6.1, with our DFT code for the band edges and the permittivity, and pydefect 0.10.1 for the correction", "known_error": "Where two crystals' limits differed by 0.75 eV or more, the one with the lower value had reached the higher measured carrier density in 26 of 26 p-type pairs, mostly against three oxides, and 36 of 47 n-type ones, and in wide gaps the limits can be too hopeful by 0.7 eV or more."}, "notes": ["The limits are from vacancies of Mg, Cd and O; interstitial Mg, Cd and O; the antisites O on Mg, O on Cd, Mg on O and Cd on O. Net charges are in brackets, with any spin. With its electrons paired, each is taken at its usual charges, or, if it has none, at growing charges of both signs, up to one that is too great for it, and beyond 4 only as far as its ions' full charges lead. Unpaired electrons are tried where one of those states has a level for them. A listed state needn't be the defect's stable one anywhere in the gap, and at a high charge may include carriers that the host traps beside it. The supercell has 72 atoms, and its images lie 9.5 Å apart. There, at one mean-value k-point, away from Γ, VASP relaxed 62 defect structures with PBEsol, and then, with r²SCAN, each defect's best at each charge that it held. A relaxation stops, often at its first step in the second functional, once it is predicted to gain under 4 meV more in the first or 8 meV in the second, and that gain is counted. One that runs out of steps may have up to 50 meV left. The size correction (after Kumagai and Oba) uses a static permittivity of 13.5 to 14.9 by axis.", "A limit is the Fermi level at which the first of these native defects costs nothing, and says nothing of whether a dopant dissolves or is shallow.", "The remaining notes are on the crystal's structure and ground state.", "The gap of an oxide of Zn, Cd, In or tetravalent Sn in r²SCAN is often half the real one."], "caution": "Some of these results are doubtful; see the notes after them.", "values": {"host_band_gap_eV": 2.93, "p_type_limit_above_valence_band_eV": 0.64, "n_type_limit_below_conduction_band_eV": -0.32, "growth_for_these_limits": "the best for each doping"}, "structure": {"cell": {"a": 3.139, "c": 15.717}, "sites": [["Mg", "3a", 0, 0, 0], ["Cd", "3b", 0, 0, 0.5], ["O", "6c", 0, 0, 0.2604]], "relaxed_in": "r²SCAN", "starting_structure": "a calculated one from the Open Quantum Materials Database"}, "ground_state": {"method": "r²SCAN", "program": "our DFT code", "energy_above_hull_meV_per_atom": 59, "magnetic_order": "none"}, "notes_on_the_results": {"notes": ["Aligned by the mean electrostatic potential, HSE06's valence-band top lies 0.76 eV below r²SCAN's, and its conduction-band bottom 0.13 eV above r²SCAN's, whose gap is 2.04 eV with the supercell's settings. The chemical potentials are bounded by the crystal's competing phases, calculated in our DFT code with r²SCAN at 0 K, and by O₂ at 1000 K and 1 bar, with free energies from CODATA and the NIST-JANAF tables. Any lower form of its own formula is ignored. These energies put the crystal 59 meV per atom above its competing phases of other formulas, so it is taken as level with them, which narrows the chemical potentials' range or fixes them. No growth is in equilibrium with so unstable a crystal. Its own atoms' chemical potentials are on average 0.06 eV higher than those that are used, and one element's may be many times that, which could shift a limit either way.", "p-type limit: 0.64 eV, counted from the valence-band top into the gap. With the Fermi level there, the O vacancy (2+) costs nothing. This is with chemical potentials, counted from the elements at 0 K, of −4.85 eV for Mg, −1.41 eV for Cd and −1.10 eV for O, in equilibrium with O₂ gas at 1000 K and 1 bar, solid CdO from the Materials Project and solid MgO from the Materials Project.", "In that growth, with the Fermi level at the valence-band top, the formation energies, in the order in which the donors would pin it, are −1.27 eV for the O vacancy (2+), 1.80 eV for Cd on O (4+), 2.87 eV for Mg on O (4+), 2.39 eV for Cd on O (3+, spin 1/2), 0.81 eV for the O vacancy (+, spin 1/2), 2.39 eV for interstitial Mg (2+), 3.84 eV for Mg on O (3+, spin 1/2), 3.31 eV for interstitial Cd (2+), 3.35 eV for Cd on O (2+), 5.28 eV for Mg on O (2+), 5.83 eV for O on Cd (2+), 5.92 eV for O on Mg (2+), 5.45 eV for O on Mg (+, spin 1/2) and 6.27 eV for interstitial Cd (+, spin 1/2). Where a defect costs more at a greater charge, by these energies it never takes that charge with the Fermi level in the gap. Around the O vacancy (2+), its 3 nearest Mg (at first 2.14 Å away) move about 0.2 Å outwards, and its 3 nearest Cd (at first 2.34 Å away) move about 0.05 Å outwards.", "n-type limit: −0.32 eV, counted from the conduction-band bottom into the gap, and so inside the band. Only with the Fermi level there would the Cd vacancy (2−) cost nothing. In a gap this wide, the error in that edge leaves it open whether n-type doping is hindered. This is with chemical potentials, counted from the elements at 0 K, of −3.43 eV for Mg, 0.00 eV for Cd and −2.51 eV for O, in equilibrium with elemental Cd, solid CdO from the Materials Project and solid MgO from the Materials Project.", "In that growth, with the Fermi level at the conduction-band bottom, the formation energies, in the order in which the acceptors would pin it, are 0.63 eV for the Cd vacancy (2−), 1.39 eV for the Mg vacancy (2−), 6.82 eV for O on Cd (4−), 5.72 eV for O on Cd (3−, spin 1/2), 8.08 eV for O on Mg (4−), 6.90 eV for O on Mg (3−, spin 1/2), 4.72 eV for O on Cd (2−), 5.20 eV for interstitial O (2−), 5.73 eV for O on Mg (2−), 12.96 eV for Cd on O (4−), 3.87 eV for the Mg vacancy (−, spin 1/2), 9.69 eV for Cd on O (2−), 5.00 eV for interstitial O (−, spin 1/2), 5.97 eV for O on Cd (−, spin 1/2) and 6.81 eV for O on Mg (−, spin 1/2). Where a defect costs more at a greater charge, by these energies it never takes that charge with the Fermi level in the gap. Around the Cd vacancy (2−), its 6 nearest O (at first 2.34 Å away) move about 0.1 Å outwards.", "HSE06 often falls short in a gap this wide. DD-RSH-CAM, a hybrid whose exact exchange follows the crystal's screening in r²SCAN, puts the band edges 4.0 eV apart, by our DFT code and without spin–orbit coupling. In oxides that is often 0.5 eV or more too wide. With its edges in place of HSE06's, the same defects would give a p-type limit of 1.56 eV and an n-type limit of −0.14 eV. In our tests on four oxides and nitrides, published n-type limits lay within about 0.2 eV of DD-RSH-CAM's, and three p-type ones between the two hybrids'.", "O on Mg (4+), O on Mg (3+), O on Cd (4+), O on Cd (+) and O on Cd (3+) are left out, since each doesn't hold that charge here, and takes electrons from the valence band or from distant atoms. Mg on O (2−), Mg on O (−), Cd on O (−) and Cd on O (3−) are left out, since each doesn't hold that charge here, and gives electrons to the conduction band or to distant atoms. Whether a defect holds a charge was tested only in PBEsol or r²SCAN, so a state that is left out might be held with the Fermi level between r²SCAN's band edge and HSE06's. Both limits lie beyond r²SCAN's own band edges, so such a state could pin the Fermi level sooner. A hole or an electron in a wide orbital that is made of a band's own states is taken to move with that band's edge from r²SCAN to HSE06. The formation energies above include that change, which is 0.13 eV for interstitial Cd (+, spin 1/2), 1.53 eV for O on Mg (2+), 0.76 eV for O on Mg (+, spin 1/2), 1.53 eV for O on Cd (2+), 0.76 eV for the Mg vacancy (−, spin 1/2), 0.26 eV for Cd on O (2−) and 0.26 eV for Cd on O (4−)."]}, "run_times": {"this_property": ["Our DFT code, r²SCAN single point (4 atoms, 256 k-points): 2 s on 4 vCPUs (Intel Xeon 6975P-C).", "Our DFT code, HSE06 single point with band energies (4 atoms, 256 k-points, bands at 2 k-points): 16 s on 16 vCPUs (AMD EPYC).", "Our DFT code, r²SCAN single point with band energies (4 atoms, 500 k-points, bands at 4 k-points): 9 s on 4 vCPUs (Intel Xeon Platinum 8124M).", "Our DFT code, r²SCAN DFPT Γ-point phonons, permittivity and Born charges with their ground state (4 atoms, 432 k-points, further k-points of its own for the field's response): 20 s on 4 vCPUs (Intel Xeon 6975P-C).", "pydefect, finite-size charge corrections, 92 runs: 2 to 5 s each on 4 vCPUs, summing to 4.1 min.", "Our DFT code, r²SCAN DFPT permittivity and Born charges with their ground state (4 atoms, 432 k-points, further k-points of its own for the field's response): 19 s on 4 vCPUs (AMD EPYC).", "Our DFT code, RPA@r²SCAN dielectric matrix at one q-point with its ground state (4 atoms, 16 k-points, 401 empty bands, 150 eV screening cutoff): 3 s on 4 vCPUs (AMD EPYC).", "Our DFT code, DD-RSH-CAM single point (4 atoms, 256 k-points): 13 s on 16 vCPUs (AMD EPYC).", "Our DFT code, DD-RSH-CAM's screened stand-in single point with band energies (4 atoms, 256 k-points, bands at 2 k-points): 17 s on 16 vCPUs (Intel Xeon).", "Its runs, timed or not, include those on the perfect crystal, and any on an element, but not those behind its hull of competing phases."]}}